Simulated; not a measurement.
{"formula": "BaMg2Si2", "space_group": "I4/mmm", "property": "orbital make-up of the electronic states", "method": {"name": "r²SCAN, with Löwdin's projections of the states", "program": "our DFT code", "known_error": "In our tests on 61 crystals, our DFT code and VASP agreed within 0.05 eV on a centre and 1 point on a share nine times in ten, but another choice of orbitals often changes a share by 10 to 60% of itself, and typically moves a centre by 0.1 eV, or by 0.3 for an early metal's d and 0.7 for a metal's p."}, "notes": ["Our DFT code projects the states on free atoms' orbitals, made orthogonal by Löwdin's method, and our own script averages over energy, so counts and shares are approximate.", "A shell's centre is the mean energy of the middle 80% of its filled states, over all its element's atoms, and its marks are the means around their 10% and 90% points. Its count includes its share of the bonds, so a formally empty shell has one too.", "Energies are from the Fermi level, and states are counted down to −17 eV. A shell may have gaps between its marks, so its centre is a mean and needn't be a level. Weight in a distant band can pull a mark far out, and the centre too.", "Densities of states are of both spins, and are converged to about 5%, except beside narrow peaks and in dips. Those at the Fermi level are averaged over about 0.1 eV, so beside a steep edge they take in its tail.", "The rest of the states lies in shells that aren't named, such as most elements' outer s, or in no orbital, as between the atoms. Most metals' empty p shells aren't projected on, so their neighbours' counts and shares take in part of that weight.", "The empty d shell of Ba is projected on for the shares, and not for the counts.", "The d shell of Ba is wide enough to take in part of the neighbours' states, so its weight at the Fermi level can be too high.", "These states are calculated without spin–orbit coupling, which would split Ba 5p."], "caution": "The crystal's structure or ground state is in some doubt; see the notes after the results.", "structure": {"cell": {"a": 4.652, "c": 11.029}, "sites": [["Ba", "2a", 0, 0, 0], ["Mg", "4d", 0, 0.5, 0.25], ["Si", "4e", 0, 0, 0.3878]], "relaxed_in": "r²SCAN", "starting_structure": "a measured one from the Crystallography Open Database"}, "values": {"filled_shells": {"Ba 5p": {"electrons_per_atom": 6.0, "centre_eV": -13.93, "lower_mark_eV": -14.1, "upper_mark_eV": -13.3}, "Si 3p": {"electrons_per_atom": 4.0, "centre_eV": -2.49, "lower_mark_eV": -5.3, "upper_mark_eV": -0.9}}, "states_at_the_fermi_level_per_eV_per_atom": 0.15, "mean_states_per_eV_per_atom_in_ranges_from_the_fermi_level": {"−1.5 to 0 eV": 0.32, "−0.3 to 0 eV": 0.15, "0 to 0.3 eV": 0.23, "0 to 1.5 eV": 0.33}, "shares_at_the_fermi_level_percent": {"Si 3p": 49, "Ba 5d": 32, "the rest": 19}, "states_at_the_fermi_level_per_eV_per_atom_of_its_element": {"Ba 5d": 0.24, "Si 3p": 0.19}}, "ground_state": {"method": "r²SCAN", "program": "our DFT code", "energy_above_hull_meV_per_atom": 0, "magnetic_order": "none"}, "notes_on_the_results": {"notes": ["Within 1.5 eV of the Fermi level the density of states, per eV and atom and averaged over about 0.1 eV, is highest (0.55) at −1.35 eV. Within 1.5 eV of the Fermi level it is lowest (0.15) at −0.05 eV.", "The remaining notes are on the crystal's structure and ground state.", "Learned potentials relaxed some other structures of this formula and put them higher, and DFT didn't calculate them, so one may still be lower."]}, "run_times": {"this_property": ["Our DFT code, r²SCAN single point with density of states, 2 runs (5 atoms, 8×8×8 k-mesh, 15×15×15 k-mesh for the density of states): 13 s each on 4 vCPUs (AMD EPYC).", "Of these, the runs added for the analysis of the shells used 52 vCPU-seconds.", "Of these, the runs added for the analysis of the Fermi level used 52 vCPU-seconds."]}}